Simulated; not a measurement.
{"formula": "AgTi4Te8", "space_group": "F-43m", "property": "band gap", "method": {"name": "HSE06, without phonons or spin–orbit coupling", "program": "dft", "known_error": "In our tests HSE06 left no gap in two magnets that are measured to have one of about 1 eV or more."}, "notes": ["The calculation keeps the crystal's symmetry, so it could miss a gap that needs orbitals or charges to order, or atoms to pair."], "caution": "Some of these results are doubtful; see the notes after them.", "values": {"band_gap_eV": 0.0, "sizes_of_the_largest_moments_within_atomic_spheres_μB": {"Ti": 0.73}}, "structure": {"cell": {"a": 11.342}, "sites": [["Ag", "4a", 0, 0, 0], ["Ti", "16e", 0.3836, 0.3836, 0.3836], ["Te", "16e", 0.1359, 0.1359, 0.1359], ["Te", "16e", 0.6261, 0.6261, 0.6261]], "relaxed_in": "r²SCAN+rVV10", "starting_structure": "a calculated one from the Alexandria database"}, "ground_state": {"method": "r²SCAN+rVV10", "program": "dft", "energy_above_hull_meV_per_atom": 61, "band_gap_eV": 0.0, "band_gap_with_spin_orbit_eV": 0.0, "magnetic_order": "antiferromagnetic"}, "notes_on_the_results": {"notes": ["The bands touch, cross or nearly do, so any gap is under 0.05 eV.", "The band edges aren't followed once the gap has closed, so how far the bands overlap or have crossed is unknown.", "HSE06's state is the lower of two that were found with the d or f orbitals filled differently, by 2 meV per atom.", "The remaining notes are on the crystal's structure and ground state.", "DFT often gives a metal weak moments that the real one lacks, so this one's may not be real.", "In its magnetic order, a distortion shifts atoms by up to 0.07 Å, which is averaged out in the structure that is given.", "Spin–orbit coupling takes the ground state's density of states at the Fermi level from 0.25 to 0.30 per eV per atom."]}, "run_times": {"this_property": ["HSE06 single point with band energies, 3 runs (26 atoms, 18 k-points, spin-polarised): from 2.9 min (bands at 8 k-points) to 13 min (bands at 13 k-points) on 32 vCPUs (Intel Xeon), summing to 21 min.", "PBEsol+U single point, 2 runs (26 atoms, 4 k-points, spin-polarised): 20 to 30 s each on 4 vCPUs (Intel Xeon).", "PBEsol+U search for the lowest filling of the orbitals (26 atoms, 4 k-points, spin-polarised, light settings): 13 min on 16 vCPUs (Intel Xeon).", "Together these used 15 vCPU-hours."]}}